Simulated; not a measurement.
{"formula": "B13C2", "space_group": "R-3m", "property": "Raman spectrum", "method": {"name": "harmonic modes at Γ, from force constants by perturbation theory in r²SCAN", "program": "The DFT code, with our own scripts for the modes and their symmetries", "known_error": "In our tests on 8 metals, half of 23 measured Raman lines were met within 2.1%, but three were 13 to 15% off."}, "notes": ["The lines' areas aren't calculated.", "The k-points can move a metal's low modes far: in our tests a denser mesh raised one by half in one metal, and made a large imaginary one real in another."], "caution": "Some of these results are doubtful; see the notes after them.", "structure": {"cell": {"a": 5.646, "c": 12.092}, "sites": [["B", "3a", 0, 0, 0], ["B", "18h", 0.1054, 0.8946, 0.3869], ["B", "18h", 0.1616, 0.8384, 0.1418], ["C", "6c", 0, 0, 0.1189]], "relaxed_in": "r²SCAN", "starting_structure": "a calculated one from the Materials Project"}, "values": {"lines_allowed_by_symmetry": 12, "strongest_line_cm-1": null, "strongest_line_percent_of_area": null, "strongest_line_efficiency_1e-9_per_cm_per_sr": null, "total_efficiency_1e-9_per_cm_per_sr": null, "lines": [{"frequency_cm-1": 670, "symmetry": "A1g", "kinetic_energy_and_motion": "B 96%; bends B₇C₂ groups"}, {"frequency_cm-1": 704, "symmetry": "A1g", "kinetic_energy_and_motion": "B 98%"}, {"frequency_cm-1": 749, "symmetry": "Eg", "kinetic_energy_and_motion": "B 93%; stretches B–B"}, {"frequency_cm-1": 777, "symmetry": "Eg", "kinetic_energy_and_motion": "B 93%; bends B₇C₂ groups"}, {"frequency_cm-1": 797, "symmetry": "A1g", "kinetic_energy_and_motion": "B 96%; stretches B–B"}, {"frequency_cm-1": 966, "symmetry": "A1g", "kinetic_energy_and_motion": "B 62%, C 38%; stretches B–C symmetrically"}, {"frequency_cm-1": 1041, "symmetry": "Eg", "kinetic_energy_and_motion": "B 61%, C 39%; stretches B–C antisymmetrically"}, {"frequency_cm-1": 1063, "symmetry": "A1g", "kinetic_energy_and_motion": "C 53%, B 47%; stretches B–C symmetrically"}], "other_lines_cm-1": [482, 504, 627, 725], "optical_modes_by_where_symmetry_allows_them": {"Raman": "5A1g + 7Eg", "infrared": "5A2u + 7Eu", "neither Raman nor infrared": "2A1u + 2A2g"}}, "ground_state": {"method": "r²SCAN", "program": "dft", "energy_above_hull_meV_per_atom": 0, "magnetic_order": "none"}, "notes_on_the_results": {"notes": ["Of the 12 lines, 8 are described in full.", "In r²SCAN the crystal has no gap, so any laser would be in resonance.", "A separate calculation of its harmonic spectrum, by frozen waves, found no imaginary mode at its own wavevectors."]}, "run_times": {"this_property": ["r²SCAN DFPT Γ-point phonons with their ground state (15 atoms, 784 k-points): 5.4 min on 16 vCPUs (AMD EPYC)."]}}